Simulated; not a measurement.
{"formula": "RaPr2PdO5", "space_group": "P4/mbm", "property": "effective masses", "method": {"name": "r²SCAN without spin–orbit coupling or phonons, as the bare bands' conductivity masses, averaged over each edge's carriers at 300 K", "program": "Our DFT code and BoltzTraP2 26.3.1"}, "notes": ["A carrier's mass is the harmonic mean over directions.", "The distance to the next band is the least at one k-point, among the states within 0.1 eV of the edge.", "Spin–orbit coupling on its heavy atoms can change the masses markedly.", "Real 4f levels, which are left out, can lie within the gap, and then take the place of a band edge.", "Coordinates of k are in the reciprocal axes of the conventional cell.", "The remaining notes are on the crystal's structure and ground state.", "Nearly all the compounds of Ra from which the hull is built are copies of like elements' compounds, so a missing competing phase is likelier than usual.", "Pr is calculated as trivalent, with its 4f electrons held in the core, so their moment and levels are left out. Its PAW file is pslibrary's, regenerated with an added f projector that was set by agreement with VASP.", "Pr's filled 4f level can really lie above the anions' bands, and narrow the gap greatly.", "The gap in r²SCAN is usually too narrow, unless a real 4f level lies inside it.", "The ground state's values with spin–orbit coupling are our DFT code's without it, plus the changes that VASP finds in r²SCAN, since our DFT code can't add it with our PAW files that hold 4f electrons in the core."], "caution": "Some of these results are doubtful; see the notes after them.", "structure": {"cell": {"a": 6.86, "c": 5.977}, "sites": [["Ra", "2a", 0, 0, 0], ["Pr", "4h", 0.1729, 0.6729, 0.5], ["Pd", "2d", 0, 0.5, 0], ["O", "2b", 0, 0, 0.5], ["O", "8k", 0.3616, 0.8616, 0.2505]], "relaxed_in": "r²SCAN", "starting_structure": "a guess, made by putting other elements into another crystal's structure, with its cell estimated from like compounds, by learned potentials and a fit to DFT's volumes"}, "values": {"electron_mass_mₑ": 3.3, "electron_masses_by_direction_mₑ": {"in the ab plane": 3.5, "along c": 3.0}, "electron_density_of_states_mass_mₑ": 9.0, "effective_density_of_conduction_states_at_300_K_per_cm3": 6.8e+20, "conduction_bottom_at": "near k = (0.29, 0.25, 0.5)", "distance_to_the_next_conduction_band_eV": 0.0, "hole_mass_mₑ": 4.3, "hole_masses_by_direction_mₑ": {"in the ab plane": 5.8, "along c": 2.9}, "hole_density_of_states_mass_mₑ": 9.4, "effective_density_of_valence_states_at_300_K_per_cm3": 7.3e+20, "valence_top_at": "Z", "distance_to_the_next_valence_band_eV": 0.0}, "ground_state": {"method": "r²SCAN", "program": "our DFT code", "energy_above_hull_meV_per_atom": 0, "magnetic_order_without_4f_moments": "none"}, "notes_on_the_results": {"notes": ["Two bands meet at the valence top, to within 5 meV."], "on_the_method": {"known_error": "We have no test on bands as narrow as its electrons' and holes', whose masses depend strongly on the functional, and whose real carriers often hop as small polarons."}}, "run_times": {"this_property": ["Our DFT code, r²SCAN single point with band energies, 3 runs (18 atoms, 36 k-points): from 21 s (bands at 1 k-point) to 48 s (bands at 30 k-points) on 4 vCPUs (Intel Xeon), summing to 93 s.", "Our DFT code, r²SCAN single point with band energies, 4 runs (18 atoms, 36 k-points): from 12 s (bands at 158 k-points) to 70 s (bands at 320 k-points) on 16 vCPUs, summing to 3.0 min.", "BoltzTraP2, band interpolation and Boltzmann transport (18 atoms, 8 bands, 417 irreducible k-points): 10 s on 4 vCPUs (AMD EPYC).", "Together these used 54 vCPU-minutes."]}}